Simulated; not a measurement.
{"formula": "Mg2CrTa2O8", "space_group": "P-1", "property": "relaxed structure and formation energy", "method": {"name": "r²SCAN+U (U = 1 eV on Cr)", "program": "dft", "known_error": "On oxides and halides with a U in our tests, it missed measured formation enthalpies by 0.03 eV per atom and volumes by 1% on average. Its competing phases and elements may have used one too. Put on one zero, their energies agreed within 0.13 meV per atom in nine of ten, but about one magnetic run in fifty ended in another state."}, "notes": ["A learned potential took the relaxation's first steps, and DFT finished it. No distortion of lower symmetry was looked for, except any that an order of spins or orbitals brings, so the crystal may be unstable against one.", "The values with spin–orbit coupling rest on a further run, with no atom moved and the spins started along c. All the others leave it out.", "The hull is built from a list of measured and predicted phases of these elements, in the same method. Most of those were relaxed by a learned potential and then loosely by DFT, which in a few left the potential's cell as it was.", "The energies of the metals with a U, and of O₂, F₂ and Cl₂, each have a shift that is fitted to measured formation enthalpies.", "A label such as Mg1 counts that element's sites, in the structure's order.", "The formation energy is relative to hcp Mg, Cr's fitted energy, bcc Ta and O₂'s fitted energy.", "In our tests on oxides, the gap in r²SCAN with a U missed measured ones by 0.5 eV on average, and was about as often too wide as too narrow.", "r²SCAN+U can choose the wrong magnetic order, or give one to a crystal that really has none."], "caution": "Some of these results are doubtful; see the notes after them.", "structure": {"cell": {"a": 5.139, "b": 6.006, "c": 9.937, "alpha": 104.87, "beta": 90.91, "gamma": 91.08}, "sites": [["Mg", "2i", 0.2444, 0.3703, 0.4575], ["Mg", "2i", 0.2527, 0.9142, 0.5452], ["Cr", "2i", 0.2512, 0.1453, 0.9976], ["Ta", "2i", 0.2401, 0.7943, 0.2372], ["Ta", "2i", 0.2644, 0.5321, 0.7645], ["O", "2i", 0.0476, 0.2013, 0.6226], ["O", "2i", 0.0648, 0.4916, 0.1487], ["O", "2i", 0.0858, 0.9503, 0.1194], ["O", "2i", 0.1234, 0.6553, 0.6166], ["O", "2i", 0.379, 0.0535, 0.3841], ["O", "2i", 0.429, 0.782, 0.8795], ["O", "2i", 0.4262, 0.2915, 0.8518], ["O", "2i", 0.4494, 0.5915, 0.3738]], "relaxed_in": "r²SCAN+U (U = 1 eV on Cr)", "before_relaxation": {"source": "a calculated one from the Materials Project", "space_group": "P-1", "cell": {"a": 5.208, "b": 6.08, "c": 10.079, "alpha": 105.1, "beta": 91.01, "gamma": 90.96}, "sites": [["Mg", "2i", 0.2443, 0.3696, 0.457], ["Mg", "2i", 0.2527, 0.9163, 0.5465], ["Cr", "2i", 0.2487, 0.1515, 0.9987], ["Ta", "2i", 0.2401, 0.7906, 0.2381], ["Ta", "2i", 0.2651, 0.5347, 0.7635], ["O", "2i", 0.0469, 0.2025, 0.6227], ["O", "2i", 0.064, 0.4879, 0.1509], ["O", "2i", 0.0898, 0.9426, 0.1186], ["O", "2i", 0.1232, 0.6568, 0.6161], ["O", "2i", 0.3788, 0.0508, 0.3841], ["O", "2i", 0.4258, 0.786, 0.8784], ["O", "2i", 0.4282, 0.2971, 0.8507], ["O", "2i", 0.4508, 0.588, 0.374]]}}, "values": {"formation_energy_eV_per_atom": -2.969, "energy_above_hull_meV_per_atom": 63, "band_gap_eV": 1.51, "gap_is_direct": false, "least_direct_gap_eV": 1.53, "density_g_per_cm3": 6.62, "volume_Å3_per_atom": 11.39, "magnetic_order": "antiferromagnetic", "kind_of_order_is_decided_in_this_method": true, "net_moment_μB_per_formula_unit": 0.0, "formation_energy_with_spin_orbit_eV_per_atom": -2.967, "band_gap_with_spin_orbit_eV": 1.5, "dimensions_of_bonding": 3, "is_polar": false, "nearest_neighbours_Å": {"Ta–O": 1.82, "Mg–O": 1.98, "Cr–O": 2.0}, "neighbours": {"Mg1 and Mg2": "6 O at 1.98 to 2.47 Å [MgO₆ octahedron, uneven bonds, angles 75 to 112°]", "Cr": "6 O (4 at 2.00 to 2.08 and 2 at 2.40 to 2.45 Å) [CrO₆ octahedron, uneven bonds, angles 83 to 99°]", "Ta1 and Ta2": "6 O (5 at 1.82 to 2.05 and 1 at 2.31 to 2.37 Å) [TaO₆ octahedron, uneven bonds, angles 74 to 105°]", "O1": "3 Mg (1 at 2.02, 1 at 2.22 and 1 at 2.37 Å) and 2 Ta at 2.04 and 2.37 Å", "O2": "2 Ta at 1.93 and 2.00 Å (110° apart) and 1 Cr at 2.45 Å", "O3": "1 Ta at 1.85 Å and 2 Cr at 2.06 and 2.07 Å", "O4 and O5": "1 Ta at 1.94 to 1.96 Å and 3 Mg at 1.98 to 2.12 Å", "O6": "1 Ta at 1.82 Å and 2 Cr at 2.00 and 2.40 Å", "O7": "2 Ta at 1.96 and 2.05 Å and 1 Cr at 2.08 Å", "O8": "3 Mg (1 at 2.03, 1 at 2.25 and 1 at 2.47 Å) and 2 Ta at 2.05 and 2.31 Å"}, "shortest_distances_of_other_pairs_Å": {"Mg–Ta": 2.95, "Mg–Mg": 2.96, "Cr–Cr": 3.1, "Ta–Ta": 3.22, "Cr–Ta": 3.5}, "lowest_mixture_of_other_formulas": [{"formula": "MgTa2O6", "space_group": "Pbcn", "share_of_atoms": 0.538, "formation_energy_eV_per_atom": -3.239, "structure_is_by_analogy": true}, {"formula": "Mg4Ta2O9", "space_group": "P-3c1", "share_of_atoms": 0.256, "formation_energy_eV_per_atom": -3.187, "structure_is_from": "the Materials Project"}, {"formula": "MgCr2O4", "space_group": "Fd-3m", "share_of_atoms": 0.179, "formation_energy_eV_per_atom": -2.621, "structure_is_from": "the Materials Project"}, {"formula": "Cr", "share_of_atoms": 0.026}], "energy_above_that_mixture_meV_per_atom": 63}, "notes_on_the_results": {"notes": ["Through its 6 O, each Mg shares a face with 1 Ta, edges with 6 Mg, and corners with 6 Ta. Through its 6 O, Cr shares edges with 2 Cr, and corners with 8 Ta. Through its 6 O, each Ta shares a face with 1 Mg, edges with 2 Ta, and corners with 6 Mg and 4 Cr.", "The MgTa₂O₆ in the mixture lies 6 meV per atom below a measured form, which is in space group P4_2/mnm (COD 2002433).", "No other structure of this formula was found to lie lower.", "The lowest calculated mixture of competing phases rests on the fitted energy of Cr, with which that metal's compounds are usually off by 0.1 eV for each of its atoms, and seldom by over 0.3. Alloys and other metal-rich compounds of Cr are left out in r²SCAN+U, and one of them might lower the mixture.", "Occupations of the d shells' natural orbitals, out of 1 for each spin, with U = 1 eV on Cr: Cr, majority 0.98 × 3, 0.93, 0.22 and minority 0.16, 0.08, 0.05, 0.04 × 2.", "The electrons with a U may settle in several states, and this is the lowest that a search found in this cell.", "The band gap is indirect, from the zone-boundary point k = (0, 0, 0.5) to Γ. The least direct gap lies at Γ. Here k is in the reciprocal axes of the conventional cell."]}, "run_times": {"relaxation_and_ground_state": ["The learned potential PET-OMat, first guess at the structure, which DFT may not use (26 atoms): 9 s on 4 vCPUs (AMD EPYC).", "r²SCAN+U single point, 6 runs (26 atoms, spin-polarised): from 26 s (36 k-points) to 3.7 min (120 k-points) on 4 vCPUs (Intel Xeon), summing to 7.3 min.", "r²SCAN+U single point, 19 runs (spin-polarised, light settings): from 12 s (26 atoms, 36 k-points) to 32 s (52 atoms, 16 k-points) on 16 vCPUs, summing to 7.1 min.", "r²SCAN+U search for the lowest filling of the orbitals, 2 runs (26 atoms, 12 k-points, spin-polarised, light settings): 33 to 44 s each on 4 vCPUs.", "r²SCAN+U relaxation (26 atoms, 36 k-points, spin-polarised, 7 steps): 5 s on one H100 GPU.", "r²SCAN+U relaxation (26 atoms, 36 k-points, spin-polarised, 6 steps): 85 s on 4 vCPUs (Intel Xeon 6975P-C).", "r²SCAN+U single point with band energies, 2 runs (26 atoms, 120 k-points, spin-polarised): 5 s (bands at 31 k-points) and 6 s (bands at 130 k-points) on one H100 GPU.", "r²SCAN+U single point with band energies (26 atoms, 24 k-points, bands at 13 k-points, spin-polarised): 52 s on 4 vCPUs (Intel Xeon 6975P-C).", "r²SCAN+U+SOC single point with band energies (26 atoms, 24 k-points, bands at 13 k-points): 2.4 min on 16 vCPUs (AMD EPYC).", "Together these used 3.3 vCPU-hours and 16 s of an H100."]}}